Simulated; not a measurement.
{"formula": "Ba3Mg7Au4", "space_group": "C2/m", "property": "orbital make-up of the electronic states", "method": {"name": "r²SCAN, with Löwdin's projections of the states", "program": "our DFT code", "known_error": "In our tests on 61 crystals, our DFT code and VASP agreed within 0.05 eV on a centre and 1 point on a share nine times in ten, but another choice of orbitals often changes a share by 10 to 60% of itself, and typically moves a centre by 0.1 eV, or by 0.3 for an early metal's d and 0.7 for a metal's p."}, "notes": ["Our DFT code projects the states on free atoms' orbitals, made orthogonal by Löwdin's method, and our own script averages over energy, so counts and shares are approximate.", "A shell's centre is the mean energy of the middle 80% of its filled states, over all its element's atoms, and its marks are the means around their 10% and 90% points. Its count includes its share of the bonds, so a formally empty shell has one too.", "Energies are from the Fermi level, and states are counted down to −12 eV, or −17 for Ba 5p. A shell may have gaps between its marks, so its centre is a mean and needn't be a level. Weight in a distant band can pull a mark far out, and the centre too.", "Densities of states are of both spins, and are converged to about 5%, except beside narrow peaks and in dips. Those at the Fermi level are averaged over about 0.1 eV, so beside a steep edge they take in its tail.", "The empty d shell of Ba is projected on for the shares, and not for the counts.", "The d shell of Ba is wide enough to take in part of the neighbours' states, so its weight at the Fermi level can be too high.", "These states are calculated without spin–orbit coupling, which would split Au 5d and Ba 5p."], "caution": "Some of these results are doubtful; see the notes after them.", "values": {"filled_shells": {"Ba 5p": {"electrons_per_atom": 6.0, "centre_eV": -13.92, "lower_mark_eV": -14.2, "upper_mark_eV": -13.7}, "Au 5d": {"electrons_per_atom": 9.8, "centre_eV": -4.85, "lower_mark_eV": -5.2, "upper_mark_eV": -4.5}}, "states_at_the_fermi_level_per_eV_per_atom": 0.61, "mean_states_per_eV_per_atom_in_ranges_from_the_fermi_level": {"−1.5 to 0 eV": 0.4, "−0.3 to 0 eV": 0.51, "0 to 0.3 eV": 0.63, "0 to 1.5 eV": 0.6}, "shares_at_the_fermi_level_percent": {"Ba 5d": 38, "Au 5d": 2, "the rest": 59}, "states_at_the_fermi_level_per_eV_per_atom_of_its_element": {"Ba 5d": 1.1, "Au 5d": 0.048}}, "structure": {"cell": {"a": 17.618, "b": 4.632, "c": 10.868, "beta": 124.02}, "sites": [["Ba", "2a", 0, 0, 0], ["Ba", "4i", 0.3043, 0, 0.2919], ["Mg", "2c", 0, 0, 0.5], ["Mg", "4i", 0.1647, 0, 0.4286], ["Mg", "4i", 0.3216, 0, 0.9881], ["Mg", "4i", 0.491, 0, 0.7013], ["Au", "4i", 0.1141, 0, 0.8295], ["Au", "4i", 0.3396, 0, 0.7205]], "relaxed_in": "r²SCAN", "starting_structure": "a calculated one from the Alexandria database"}, "ground_state": {"method": "r²SCAN", "program": "our DFT code", "energy_above_hull_meV_per_atom": 52, "magnetic_order": "none"}, "notes_on_the_results": {"notes": ["Within 1.5 eV of the Fermi level the density of states, per eV and atom and averaged over about 0.1 eV, is highest (0.70) at +1.05 eV. Within 1.5 eV of the Fermi level it is lowest (0.30) at −1.20 eV.", "The rest of the states lies in shells that aren't named, such as most elements' outer s, or in no orbital, as between the atoms. At the Fermi level it is so large that the named shells are a poor description. Most metals' empty p shells aren't projected on, so their neighbours' counts and shares take in part of that weight."]}, "run_times": {"this_property": ["Our DFT code, r²SCAN single point with density of states, 2 runs (14 atoms, 8×8×8 k-mesh, 16×16×16 k-mesh for the density of states): 2.6 to 3.3 min each on 16 vCPUs (AMD EPYC).", "Of these, the runs added for the analysis of the shells (methods run: r²SCAN) used 41 vCPU-minutes.", "Of these, the runs added for the analysis of the Fermi level (methods run: r²SCAN) used 53 vCPU-minutes.", "A calculation may also rest on runs that weren't added for it."]}}